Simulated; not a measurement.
{"formula": "La3SbO3", "space_group": "C2/m", "property": "Seebeck coefficient against doping and temperature", "of": {"carriers": "electrons"}, "method": {"name": "Boltzmann equation at a constant relaxation time, on HSE06's bands with spin–orbit coupling, as our own script fitted them to its levels and r²SCAN's", "program": "The DFT code and BoltzTraP2 26.3.1", "known_error": "In our tests on 16 doped crystals with gaps under 1 eV in r²SCAN, it missed 66 measured coefficients by 20 μV/K in the median, and nine in ten by under 70."}, "notes": ["BoltzTraP2 interpolated the bands from 692 k-points that symmetry leaves distinct, and misses further points near the edges by about 2 meV.", "Each mass is that of one parabolic band with as many electrons and the same conductivity or Seebeck coefficient. Those are of the electrons alone, and count the undoped crystal's own among them.", "The values without an axis are for grains of all orientations side by side. In so low a symmetry the axes are the conductivity's principal ones, which are found anew at each doping and temperature.", "While one sign of carrier conducts, the coefficient depends on how the relaxation time changes with energy, and not on its length. The second set of values has scattering in proportion to the density of states, which in doped crystals missed measurements by more, nearly always falling short, and sometimes had the wrong sign.", "The highest power factor is sought among the dopings of 10¹⁷ to 10²¹ per cm³ that give the coefficient the carriers' own sign, and leave the Fermi level within 0.5 eV of the gap.", "Doping only moves the Fermi level in the static crystal's bands, which is crude at 10²¹ per cm³. Phonon drag and polarons are left out, and whether the crystal can be so doped or so heated isn't calculated."], "caution": "Some of these results are doubtful; see the notes after them.", "structure": {"cell": {"a": 13.893, "b": 4.123, "c": 12.379, "beta": 118.66}, "sites": [["La", "4i", 0.1192, 0, 0.4442], ["La", "4i", 0.1279, 0, 0.8989], ["La", "4i", 0.3462, 0, 0.7933], ["Sb", "4i", 0.377, 0, 0.317], ["O", "4i", 0.064, 0, 0.2024], ["O", "4i", 0.3104, 0, 0.589], ["O", "4i", 0.3392, 0, 0.9883]], "relaxed_in": "r²SCAN", "starting_structure": "a measured one from the Crystallography Open Database"}, "values": {"net_doping_per_cm3": [1e+18, 1e+19, 1e+20, 1e+21], "seebeck_coefficient_microvolt_per_K": {"300 K": [-575, -378, -194, -71], "600 K": [-683, -485, -291, -123], "900 K": [-658, -542, -346, -162]}, "seebeck_coefficient_with_scattering_by_density_of_states_microvolt_per_K": {"300 K": [-501, -306, -131, 2], "600 K": [-603, -405, -212, -42], "900 K": [-503, -465, -271, -89]}, "seebeck_coefficient_by_axis_microvolt_per_K": {"best conducting": {"300 K": [-576, -379, -192, -48], "600 K": [-666, -468, -273, -99], "900 K": [-718, -522, -326, -140]}, "second": {"300 K": [-570, -374, -192, -73], "600 K": [-682, -484, -291, -124], "900 K": [-739, -545, -349, -165]}, "third": {"300 K": [-578, -382, -214, -134], "600 K": [-746, -548, -356, -177], "900 K": [-436, -591, -398, -202]}}, "conductivity_over_relaxation_time_1e18_per_ohm_m_s": {"300 K": [0.029, 0.29, 2.7, 21], "600 K": [0.022, 0.22, 2.1, 16], "900 K": [0.016, 0.15, 1.5, 12]}, "conductivity_over_relaxation_time_by_axis_1e18_per_ohm_m_s": {"best conducting": {"300 K": [0.052, 0.52, 5.1, 33], "600 K": [0.037, 0.37, 3.5, 24], "900 K": [0.025, 0.24, 2.4, 18]}, "second": {"300 K": [0.025, 0.24, 2.3, 17], "600 K": [0.018, 0.18, 1.8, 13], "900 K": [0.013, 0.13, 1.3, 11]}, "third": {"300 K": [0.0092, 0.091, 0.84, 12], "600 K": [0.0096, 0.096, 0.96, 10], "900 K": [0.011, 0.091, 0.91, 8.9]}}, "undoped_seebeck_coefficient_microvolt_per_K": {"600 K": 636, "900 K": 524}, "undoped_seebeck_coefficient_with_scattering_by_density_of_states_microvolt_per_K": {"600 K": 821, "900 K": 681}, "undoped_seebeck_coefficient_by_axis_microvolt_per_K": {"best conducting": {"600 K": 1124, "900 K": 784}, "second": {"600 K": -1021, "900 K": -746}, "third": {"600 K": -892, "900 K": -677}}, "undoped_conductivity_over_relaxation_time_1e18_per_ohm_m_s": {"600 K": 7.6e-05, "900 K": 0.0087}, "undoped_conductivity_over_relaxation_time_by_axis_1e18_per_ohm_m_s": {"best conducting": {"600 K": 0.00018, "900 K": 0.022}, "second": {"600 K": 3.5e-05, "900 K": 0.0029}, "third": {"600 K": 1.8e-05, "900 K": 0.0017}}, "undoped_carriers_of_each_sign_per_cm3": {"600 K": 830000000000000.0, "900 K": 1.1e+17}, "fermi_level_above_the_conduction_band_bottom_eV": {"300 K": [-0.11, -0.04, 0.03, 0.15], "600 K": [-0.28, -0.16, -0.04, 0.12], "900 K": [-0.49, -0.31, -0.13, 0.07]}, "conductivity_mass_in_electron_masses": {"300 K": [0.98, 0.98, 1.0, 1.4], "600 K": [1.3, 1.3, 1.4, 1.8], "900 K": [1.8, 1.8, 1.9, 2.3]}, "seebeck_mass_in_electron_masses": {"300 K": [1.9, 1.9, 2.0, 2.4], "600 K": [2.2, 2.2, 2.2, 2.3], "900 K": [2.3, 2.3, 2.3, 2.3]}, "highest_power_factor_over_relaxation_time_1e10_W_per_m_K2_s": {"300 K": 12, "600 K": 26, "900 K": 33}, "doping_at_that_power_factor_per_cm3": {"300 K": 3e+20, "600 K": 5e+20, "900 K": 8e+20}, "seebeck_coefficient_at_that_power_factor_microvolt_per_K": {"300 K": -124, "600 K": -163, "900 K": -179}, "gap_of_these_bands_eV": 1.26}, "ground_state": {"method": "r²SCAN", "program": "dft", "energy_above_hull_meV_per_atom": 0, "magnetic_order": "none"}, "notes_on_the_results": {"notes": ["The bands are r²SCAN's, corrected by a fit to HSE06's own levels at 53 k-points. Near the edges the fit misses a point that is left out of it by about 12 meV, on average.", "The bands have a gap of 1.26 eV, against a gap of 0.97 eV in r²SCAN with spin–orbit coupling. HSE06 places f bands only roughly, so these results would be unreliable if the narrow f bands of La lay near a band edge, which this calculation doesn't tell.", "Within 0.3 eV of their bottom, the conduction bands have minima at a point near k = (1, 0.21, 0) (2 valleys), at the zone-boundary point k = (1, 0, 0) (one valley, 0.13 eV higher), at a point near k = (0, 0.37, 0) (2 valleys, 0.18 eV higher) and at a point near k = (0.73, 0.29, −0.75) (4 valleys, 0.27 eV higher). Here k is in the reciprocal axes of the conventional cell. Near the conduction band's bottom the fit misses one of HSE06's own levels by 25 meV, so a valley there may be only the fit's, and the electrons' masses and coefficients may be well off. Valleys with a barrier of under 15 meV between them count as one.", "The undoped crystal's own electrons and holes change the coefficient by 10 μV/K or more up to 10¹⁸ per cm³ at 900 K, and the second set's often at heavier doping and lower temperature too. Those values hang on the gap, and on giving electrons and holes the same relaxation time.", "The undoped values hang on the gap, and the coefficient above all on the assumption that electrons and holes have the same relaxation time. At 600 K they hold only for a perfect crystal, since a real one's defects can outnumber so few carriers. At 600 K the coefficient can be tens of μV/K off, since the sums count no state over 18 kT from the Fermi level. At 300 K the gap is too wide for the sums to give them.", "The remaining notes are on the crystal's structure and ground state.", "At its size, the gap in r²SCAN is typically 20 to 40% too narrow, by our tests, and can be under half the real one."]}, "run_times": {"this_property": ["r²SCAN+SOC single point with band energies, 13 runs (14 atoms, 80 k-points): from 29 s (bands at 9 k-points) to 78 s (bands at 84 k-points) on 16 vCPUs (AMD EPYC), summing to 12 min.", "Gaussian-process model of a hybrid's correction to the bands, 4 runs: 4 to 6 s each on 4 vCPUs (AMD EPYC), summing to 20 s.", "HSE06+SOC single point with band energies, 4 runs (14 atoms, 24 k-points, light settings): from 1.8 min (bands at 9 k-points) to 2.2 min (bands at 12 k-points) on 32 vCPUs (AMD EPYC), summing to 8.0 min.", "BoltzTraP2, band interpolation and Boltzmann transport (14 atoms, 10 bands, 692 irreducible k-points): 20 s on 4 vCPUs (AMD EPYC).", "BoltzTraP2, band interpolation and search for valleys (14 atoms, 10 bands, 692 irreducible k-points): 19 s on 4 vCPUs (AMD EPYC).", "Together these used 7.4 vCPU-hours."]}}